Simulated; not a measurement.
{"formula": "NaGa2PaCl8", "space_group": "P2/m", "property": "spin–orbit splittings at the band edges", "method": {"name": "r²SCAN with spin–orbit coupling", "program": "dft", "known_error": "In our tests on 11 semiconductors with no atom heavier than tellurium, r²SCAN's split-off energies were typically 5% under the measured ones (in Carrier and Wei, arXiv:cond-mat/0403409), while its gaps are usually too narrow, and its spin splittings have had only one test against measurement (Sakano et al., arXiv:1205.3005)."}, "notes": ["The bands, and so the gap, were made self-consistent with spin–orbit coupling, with no atom moved.", "The crystal has an inversion, which with time reversal keeps every level twofold, so no band's spins are split.", "Coordinates of k are in the reciprocal axes of the conventional cell.", "The remaining notes are on the crystal's structure and ground state.", "Few compounds of Pa have been made, so a missing competing phase is likelier than usual.", "Where empty 5f levels set the gap, that in r²SCAN+rVV10 can be far narrower than a hybrid functional's, and we haven't tested it against measurement.", "With spin–orbit coupling a gap in r²SCAN+rVV10 is usually too narrow, so it needn't be nearer the real one than the gap without."], "structure": {"cell": {"a": 6.458, "b": 8.284, "c": 6.773, "beta": 94.67}, "sites": [["Na", "1a", 0, 0, 0], ["Ga", "2l", 0.5, 0.2242, 0.5], ["Pa", "1b", 0, 0.5, 0], ["Cl", "2m", 0.358, 0, 0.2576], ["Cl", "2n", 0.3492, 0.5, 0.1936], ["Cl", "4o", 0.1207, 0.2751, 0.7719]], "relaxed_in": "r²SCAN+rVV10", "starting_structure": "a calculated one from the Alexandria database"}, "values": {"r²SCAN_gap_without_the_coupling_eV": 0.88, "r²SCAN_gap_with_the_coupling_eV": 0.74, "valence_top_at": "zone-boundary point k = (0, 0, 0.5)", "conduction_bottom_at": "zone-boundary point k = (0, 0.5, 0.5)", "valence_spin_splitting_meV": 0, "valence_spin_splitting_coefficient_α_eV_Å": 0, "conduction_spin_splitting_meV": 0, "conduction_spin_splitting_coefficient_α_eV_Å": 0}, "ground_state": {"method": "r²SCAN+rVV10", "program": "dft", "energy_above_hull_meV_per_atom": 137, "magnetic_order": "none"}, "notes_on_the_results": {"notes": ["Without the coupling, the conduction edge at the zone-boundary point k = (0.5, 0, −0.5) has three levels within 314 meV. With it, the second pair of levels there lies 349 meV higher than the first, and the third 438 meV higher. The closest fit to one threefold level has a split-off energy of 279 meV. That doesn't count as a value, since they may be unrelated f levels of Pa.", "Without the coupling, the valence edge isn't a threefold level that lies clear of the other bands, so it gets no split-off energy."]}, "run_times": {"this_property": ["r²SCAN single point, 2 runs (12 atoms): 11 s (36 k-points) and 27 s (108 k-points) on 4 vCPUs (Intel Xeon).", "r²SCAN single point with band energies, 2 runs (12 atoms, 72 k-points): 11 s (bands at 30 k-points) and 15 s (bands at 128 k-points) on 16 vCPUs (Intel Xeon).", "r²SCAN+SOC single point with band energies (12 atoms, 48 k-points, with a search for the band edges over many further k-points): 21 s on 16 vCPUs (Intel Xeon).", "Together these used 15 vCPU-minutes."]}}